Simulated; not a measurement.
{"material": "amorphous Sr₀.₇Hf₀.₃O₁.₃ on GaN", "family": "amorphous insulators on GaN and silicon carbide", "design": {"channel": "GaN", "host": "Sr", "guest": "Hf", "share": 0.3, "nitrogen": 0}, "what": "one periodic stack of amorphous Sr₀.₇Hf₀.₃O₁.₃ and GaN(0001), with two interfaces", "formula": "Ga120Hf14Sr32H18N120O69", "method": "Quenched from the melt with the learned potential PET-MAD, and partly relaxed in r²SCAN with the channel's inner planes held. The barriers use this stack's line-up, HSE06 edges for the channel, and dielectric-dependent PBE0 edges for the vibrating glass. The channel is two mirrored halves, whose backs are capped with hydrogen and face each other across a gap.", "check_against_measurements": {"summary": "Barriers for holes were compared with 18 photoemission values from three groups, mostly of simple oxides on GaN. A change of insulator within one group's values was 0.63 eV off, against 1.03 eV for predicting no change, but among the metal oxides alone it was hardly better than predicting no change. Barriers for electrons failed the same check (1.6 eV off, no better than no change), and oxynitrides, the interface's own dipole and the other properties are unchecked.", "properties": {"barrier for holes": {"bar": "missed, with an error in a change of 0.63 eV, where 0.5 was allowed and predicting no change gives 1.03", "least_change_taken_as_resolved": "0.65 eV"}}, "failed": {"barrier for electrons": "an error in a change of 1.63 eV, against a bar of 0.50 and 1.60 for predicting no change"}}, "known_limit": "Against 12 measured cases on GaN and SiC, ten of this method's conduction edges were within about 0.8 eV, as often high as low. MgO's was about 3 eV too low, and that of an oxide of Al and Ti 1.5 eV too high. So a change in the barrier for electrons between insulators was no better than predicting none.", "caveats": ["By our own rule, a cell is partly crystallised if its cations' strongest Bragg peak is over half a perfect crystal's. Glassy ones have 0.15 to 0.4 of it, and some lie between.", "The hybrid's gaps of these glasses can miss those of real films by about 2 eV either way. Silica's is 9.9 eV against a measured 8.9 (Afanas'ev and Stesmans, 2000), and MgO's barriers on GaN are 2.3 eV for holes and 0.1 for electrons, against a measured 1.2 and 2.8 (Supardan and colleagues, 2019)."], "quench_ps": 13.8, "partly_crystallised": false, "strongest_bragg_peak_of_the_cations": 0.365, "barriers_ev": {"electrons": 2.148, "holes": 0.021}, "r2scan_gap_at_one_k_point_ev": 1.157, "largest_force_left_ev_angstrom": 0.093, "structure_from_learned_potential": {"lattice_angstrom": [[9.567, 5.524, 0.0], [-9.567, 5.524, 0.0], [0.0, 0.0, 50.915]], "sites_fractional": [["Ga", 0.9989, 0.4991, 0.553], ["Ga", 0.1635, 0.8346, 0.5523], ["Ga", 0.9984, 0.0005, 0.5447], ["Ga", 0.1579, 0.3314, 0.5501], ["Ga", 0.3295, 0.6652, 0.5548], ["Ga", 0.3355, 0.1624, 0.5521], ["Ga", 0.4902, 0.4957, 0.5494], ["Ga", 0.6652, 0.8318, 0.5518], ["Ga", 0.4936, 0.9954, 0.5545], ["Ga", 0.6646, 0.3327, 0.5429], ["Ga", 0.8246, 0.6642, 0.5508], ["Ga", 0.8305, 0.1722, 0.553], ["N", 0.1635, 0.6671, 0.54], ["N", 0.3317, 0.9969, 0.5385], ["N", 0.1694, 0.166, 0.5385], ["N", 0.3252, 0.4984, 0.5384], ["N", 0.4979, 0.8324, 0.5402], ["N", 0.4961, 0.3313, 0.5376], ["N", 0.6593, 0.6637, 0.5377], ["N", 0.8314, 0.0042, 0.5393], ["N", 0.6599, 0.1617, 0.5389], ["N", 0.8331, 0.5009, 0.5383], ["N", 0.9935, 0.8302, 0.5383], ["N", 0.9925, 0.3332, 0.5377], ["Ga", 0.1671, 0.6666, 0.5013], ["Ga", 0.3337, 0.9993, 0.5006], ["Ga", 0.1689, 0.1683, 0.4996], ["Ga", 0.3319, 0.501, 0.5003], ["Ga", 0.4986, 0.8327, 0.5014], ["Ga", 0.4976, 0.333, 0.4989], ["Ga", 0.6658, 0.6667, 0.4999], ["Ga", 0.8312, 0.0005, 0.4998], ["Ga", 0.6653, 0.1629, 0.4998], ["Ga", 0.8362, 0.5021, 0.4994], ["Ga", 0.0001, 0.8316, 0.4995], ["Ga", 0.9986, 0.3336, 0.5001], ["N", 0.0, 0.5, 0.4875], ["N", 0.1667, 0.8333, 0.4875], ["N", 0.0, 0.0, 0.4875], ["N", 0.1667, 0.3333, 0.4875], ["N", 0.3333, 0.6667, 0.4875], ["N", 0.3333, 0.1667, 0.4875], ["N", 0.5, 0.5, 0.4875], ["N", 0.6667, 0.8333, 0.4875], ["N", 0.5, 0.0, 0.4875], ["N", 0.6667, 0.3333, 0.4875], ["N", 0.8333, 0.6667, 0.4875], ["N", 0.8333, 0.1667, 0.4875], ["Ga", 0.0, 0.5, 0.449], ["Ga", 0.1667, 0.8333, 0.449], ["Ga", 0.0, 0.0, 0.449], ["Ga", 0.1667, 0.3333, 0.449], ["Ga", 0.3333, 0.6667, 0.449], ["Ga", 0.3333, 0.1667, 0.449], ["Ga", 0.5, 0.5, 0.449], ["Ga", 0.6667, 0.8333, 0.449], ["Ga", 0.5, 0.0, 0.449], ["Ga", 0.6667, 0.3333, 0.449], ["Ga", 0.8333, 0.6667, 0.449], ["Ga", 0.8333, 0.1667, 0.449], ["N", 0.1667, 0.6667, 0.4365], ["N", 0.3333, 1.0, 0.4365], ["N", 0.1667, 0.1667, 0.4365], ["N", 0.3333, 0.5, 0.4365], ["N", 0.5, 0.8333, 0.4365], ["N", 0.5, 0.3333, 0.4365], ["N", 0.6667, 0.6667, 0.4365], ["N", 0.8333, 1.0, 0.4365], ["N", 0.6667, 0.1667, 0.4365], ["N", 0.8333, 0.5, 0.4365], ["N", 0.0, 0.8333, 0.4365], ["N", 1.0, 0.3333, 0.4365], ["Ga", 0.1667, 0.6667, 0.398], ["Ga", 0.3333, 1.0, 0.398], ["Ga", 0.1667, 0.1667, 0.398], ["Ga", 0.3333, 0.5, 0.398], ["Ga", 0.5, 0.8333, 0.398], ["Ga", 0.5, 0.3333, 0.398], ["Ga", 0.6667, 0.6667, 0.398], ["Ga", 0.8333, 1.0, 0.398], ["Ga", 0.6667, 0.1667, 0.398], ["Ga", 0.8333, 0.5, 0.398], ["Ga", 0.0, 0.8333, 0.398], ["Ga", 1.0, 0.3333, 0.398], ["N", 0.0, 0.5, 0.3855], ["N", 0.1667, 0.8333, 0.3855], ["N", 0.0, 0.0, 0.3855], ["N", 0.1667, 0.3333, 0.3855], ["N", 0.3333, 0.6667, 0.3855], ["N", 0.3333, 0.1667, 0.3855], ["N", 0.5, 0.5, 0.3855], ["N", 0.6667, 0.8333, 0.3855], ["N", 0.5, 0.0, 0.3855], ["N", 0.6667, 0.3333, 0.3855], ["N", 0.8333, 0.6667, 0.3855], ["N", 0.8333, 0.1667, 0.3855], ["Ga", 0.0, 0.5, 0.347], ["Ga", 0.1667, 0.8333, 0.347], ["Ga", 0.0, 0.0, 0.347], ["Ga", 0.1667, 0.3333, 0.347], ["Ga", 0.3333, 0.6667, 0.347], ["Ga", 0.3333, 0.1667, 0.347], ["Ga", 0.5, 0.5, 0.347], ["Ga", 0.6667, 0.8333, 0.347], ["Ga", 0.5, 0.0, 0.347], ["Ga", 0.6667, 0.3333, 0.347], ["Ga", 0.8333, 0.6667, 0.347], ["Ga", 0.8333, 0.1667, 0.347], ["N", 0.1667, 0.6667, 0.3345], ["N", 0.3333, 1.0, 0.3345], ["N", 0.1667, 0.1667, 0.3345], ["N", 0.3333, 0.5, 0.3345], ["N", 0.5, 0.8333, 0.3345], ["N", 0.5, 0.3333, 0.3345], ["N", 0.6667, 0.6667, 0.3345], ["N", 0.8333, 1.0, 0.3345], ["N", 0.6667, 0.1667, 0.3345], ["N", 0.8333, 0.5, 0.3345], ["N", 0.0, 0.8333, 0.3345], ["N", 1.0, 0.3333, 0.3345], ["H", 0.3333, 1.0, 0.3144], ["H", 0.1667, 0.1667, 0.3144], ["H", 0.3333, 0.5, 0.3144], ["H", 0.5, 0.8333, 0.3144], ["H", 0.6667, 0.6667, 0.3144], ["H", 0.6667, 0.1667, 0.3144], ["H", 0.8333, 0.5, 0.3144], ["H", 0.0, 0.8333, 0.3144], ["H", 1.0, 0.3333, 0.3144], ["Ga", 0.9858, 0.4903, 0.9973], ["Ga", 0.1639, 0.8303, 0.9971], ["Ga", 0.0, 0.0027, 0.0081], ["Ga", 0.177, 0.3482, 0.9979], ["Ga", 0.3331, 0.6771, 0.0018], ["Ga", 0.3367, 0.1616, 0.997], ["Ga", 0.5073, 0.4997, 0.9982], ["Ga", 0.66, 0.8259, 0.0011], ["Ga", 0.5062, 0.0034, 0.9995], ["Ga", 0.6701, 0.3369, 0.0096], ["Ga", 0.8325, 0.6739, 0.9986], ["Ga", 0.8389, 0.1612, 0.9988], ["N", 0.1542, 0.6597, 0.0117], ["N", 0.3338, 0.996, 0.0114], ["N", 0.1715, 0.1733, 0.0102], ["N", 0.3429, 0.5083, 0.0118], ["N", 0.5023, 0.8392, 0.0141], ["N", 0.4969, 0.3292, 0.0129], ["N", 0.6662, 0.6642, 0.0133], ["N", 0.8286, 0.9936, 0.0143], ["N", 0.6759, 0.1705, 0.0131], ["N", 0.8337, 0.509, 0.0134], ["N", 0.0011, 0.8351, 0.013], ["N", 0.0031, 0.3324, 0.0111], ["Ga", 0.1643, 0.6658, 0.0502], ["Ga", 0.333, 0.9988, 0.0499], ["Ga", 0.1701, 0.1704, 0.051], ["Ga", 0.3353, 0.5017, 0.0504], ["Ga", 0.5003, 0.8341, 0.0516], ["Ga", 0.497, 0.3332, 0.0517], ["Ga", 0.6667, 0.666, 0.051], ["Ga", 0.8306, 0.9989, 0.0523], ["Ga", 0.6675, 0.1641, 0.0519], ["Ga", 0.8369, 0.5043, 0.0519], ["Ga", 0.0004, 0.8311, 0.0515], ["Ga", 0.0007, 0.3337, 0.05], ["N", 0.0, 0.5, 0.0636], ["N", 0.1667, 0.8333, 0.0636], ["N", 0.0, 0.0, 0.0636], ["N", 0.1667, 0.3333, 0.0636], ["N", 0.3333, 0.6667, 0.0636], ["N", 0.3333, 0.1667, 0.0636], ["N", 0.5, 0.5, 0.0636], ["N", 0.6667, 0.8333, 0.0636], ["N", 0.5, 0.0, 0.0636], ["N", 0.6667, 0.3333, 0.0636], ["N", 0.8333, 0.6667, 0.0636], ["N", 0.8333, 0.1667, 0.0636], ["Ga", 0.0, 0.5, 0.102], ["Ga", 0.1667, 0.8333, 0.102], ["Ga", 0.0, 0.0, 0.102], ["Ga", 0.1667, 0.3333, 0.102], ["Ga", 0.3333, 0.6667, 0.102], ["Ga", 0.3333, 0.1667, 0.102], ["Ga", 0.5, 0.5, 0.102], ["Ga", 0.6667, 0.8333, 0.102], ["Ga", 0.5, 0.0, 0.102], ["Ga", 0.6667, 0.3333, 0.102], ["Ga", 0.8333, 0.6667, 0.102], ["Ga", 0.8333, 0.1667, 0.102], ["N", 0.1667, 0.6667, 0.1146], ["N", 0.3333, 1.0, 0.1146], ["N", 0.1667, 0.1667, 0.1146], ["N", 0.3333, 0.5, 0.1146], ["N", 0.5, 0.8333, 0.1146], ["N", 0.5, 0.3333, 0.1146], ["N", 0.6667, 0.6667, 0.1146], ["N", 0.8333, 1.0, 0.1146], ["N", 0.6667, 0.1667, 0.1146], ["N", 0.8333, 0.5, 0.1146], ["N", 0.0, 0.8333, 0.1146], ["N", 1.0, 0.3333, 0.1146], ["Ga", 0.1667, 0.6667, 0.153], ["Ga", 0.3333, 1.0, 0.153], ["Ga", 0.1667, 0.1667, 0.153], ["Ga", 0.3333, 0.5, 0.153], ["Ga", 0.5, 0.8333, 0.153], ["Ga", 0.5, 0.3333, 0.153], ["Ga", 0.6667, 0.6667, 0.153], ["Ga", 0.8333, 1.0, 0.153], ["Ga", 0.6667, 0.1667, 0.153], ["Ga", 0.8333, 0.5, 0.153], ["Ga", 0.0, 0.8333, 0.153], ["Ga", 1.0, 0.3333, 0.153], ["N", 0.0, 0.5, 0.1656], ["N", 0.1667, 0.8333, 0.1656], ["N", 0.0, 0.0, 0.1656], ["N", 0.1667, 0.3333, 0.1656], ["N", 0.3333, 0.6667, 0.1656], ["N", 0.3333, 0.1667, 0.1656], ["N", 0.5, 0.5, 0.1656], ["N", 0.6667, 0.8333, 0.1656], ["N", 0.5, 0.0, 0.1656], ["N", 0.6667, 0.3333, 0.1656], ["N", 0.8333, 0.6667, 0.1656], ["N", 0.8333, 0.1667, 0.1656], ["Ga", 0.0, 0.5, 0.204], ["Ga", 0.1667, 0.8333, 0.204], ["Ga", 0.0, 0.0, 0.204], ["Ga", 0.1667, 0.3333, 0.204], ["Ga", 0.3333, 0.6667, 0.204], ["Ga", 0.3333, 0.1667, 0.204], ["Ga", 0.5, 0.5, 0.204], ["Ga", 0.6667, 0.8333, 0.204], ["Ga", 0.5, 0.0, 0.204], ["Ga", 0.6667, 0.3333, 0.204], ["Ga", 0.8333, 0.6667, 0.204], ["Ga", 0.8333, 0.1667, 0.204], ["N", 0.1667, 0.6667, 0.2166], ["N", 0.3333, 1.0, 0.2166], ["N", 0.1667, 0.1667, 0.2166], ["N", 0.3333, 0.5, 0.2166], ["N", 0.5, 0.8333, 0.2166], ["N", 0.5, 0.3333, 0.2166], ["N", 0.6667, 0.6667, 0.2166], ["N", 0.8333, 1.0, 0.2166], ["N", 0.6667, 0.1667, 0.2166], ["N", 0.8333, 0.5, 0.2166], ["N", 0.0, 0.8333, 0.2166], ["N", 1.0, 0.3333, 0.2166], ["H", 0.3333, 1.0, 0.2366], ["H", 0.1667, 0.1667, 0.2366], ["H", 0.3333, 0.5, 0.2366], ["H", 0.5, 0.8333, 0.2366], ["H", 0.6667, 0.6667, 0.2366], ["H", 0.6667, 0.1667, 0.2366], ["H", 0.8333, 0.5, 0.2366], ["H", 0.0, 0.8333, 0.2366], ["H", 1.0, 0.3333, 0.2366], ["O", 0.8752, 0.3521, 0.6396], ["O", 0.177, 0.4433, 0.6324], ["O", 0.403, 0.2728, 0.8419], ["O", 0.1115, 0.2932, 0.5842], ["O", 0.4622, 0.5863, 0.921], ["O", 0.6198, 0.2987, 0.8015], ["Sr", 0.0416, 0.341, 0.6753], ["Sr", 0.8663, 0.3849, 0.8175], ["O", 0.9839, 0.4831, 0.589], ["Sr", 0.6932, 0.9841, 0.6168], ["O", 0.3114, 0.275, 0.7201], ["O", 0.8307, 0.7021, 0.963], ["Hf", 0.6709, 0.9699, 0.9418], ["O", 0.5516, 0.6059, 0.7173], ["O", 0.3305, 0.7307, 0.9676], ["O", 0.8527, 0.341, 0.7656], ["O", 0.4927, 0.9721, 0.7813], ["Hf", 0.6639, 0.6586, 0.9384], ["O", 0.0351, 0.5222, 0.7021], ["Sr", 0.37, 0.2051, 0.7935], ["Sr", 0.7511, 0.0944, 0.7675], ["O", 0.7528, 0.7757, 0.7977], ["O", 0.2662, 0.8062, 0.6321], ["Hf", 0.3112, 0.5917, 0.9421], ["Sr", 0.371, 0.6645, 0.7158], ["Sr", 0.9073, 0.0556, 0.887], ["O", 0.359, 0.1634, 0.9619], ["Sr", 0.1186, 0.0462, 0.7264], ["O", 0.5228, 0.6914, 0.6318], ["O", 0.1228, 0.6793, 0.7954], ["Hf", 0.9935, 0.9961, 0.6508], ["O", 0.2163, 0.4077, 0.9622], ["O", 0.1562, 0.5584, 0.9209], ["Sr", 0.9816, 0.7696, 0.8126], ["O", 0.2691, 0.9684, 0.8154], ["O", 0.5681, 0.3917, 0.6876], ["O", 0.4865, 0.9974, 0.5906], ["O", 0.9467, 0.7925, 0.6547], ["O", 0.4738, 0.1135, 0.6395], ["Sr", 0.6611, 0.3122, 0.6174], ["Sr", 0.0267, 0.5769, 0.7502], ["Hf", 0.7712, 0.9907, 0.7013], ["O", 0.1553, 0.8624, 0.5873], ["Sr", 0.0044, 0.9501, 0.9415], ["O", 0.7344, 0.5755, 0.9114], ["Sr", 0.3451, 0.9559, 0.9363], ["O", 0.8537, 0.5968, 0.8509], ["Hf", 0.6007, 0.0948, 0.887], ["O", 0.5336, 0.4444, 0.7667], ["O", 0.6269, 0.796, 0.9656], ["O", 0.9041, 0.4339, 0.9646], ["O", 0.2246, 0.9827, 0.7621], ["O", 0.8574, 0.9551, 0.7323], ["Hf", 0.3218, 0.9955, 0.6114], ["Sr", 0.9903, 0.3046, 0.9358], ["O", 0.6647, 0.5262, 0.6313], ["O", 0.831, 0.1853, 0.6998], ["Sr", 0.7359, 0.7112, 0.7528], ["Sr", 0.774, 0.3717, 0.7002], ["O", 0.2767, 0.7595, 0.747], ["Hf", 0.5104, 0.4078, 0.7246], ["O", 0.6552, 0.6813, 0.863], ["Sr", 0.5009, 0.7539, 0.8816], ["O", 0.2908, 0.9663, 0.6941], ["O", 0.7619, 0.8645, 0.9212], ["O", 0.6934, 0.8258, 0.5871], ["O", 0.0688, 0.1037, 0.6824], ["Hf", 0.3199, 0.6481, 0.6295], ["O", 0.5585, 0.0419, 0.9647], ["Sr", 0.1194, 0.7359, 0.6781], ["O", 0.8529, 0.1059, 0.9655], ["Sr", 0.3435, 0.1811, 0.674], ["O", 0.8255, 0.5675, 0.7877], ["O", 0.7991, 0.6422, 0.586], ["O", 0.6788, 0.9814, 0.8693], ["Sr", 0.2496, 0.0362, 0.8585], ["O", 0.7761, 0.9177, 0.6653], ["O", 0.8074, 0.187, 0.5885], ["Hf", 0.6258, 0.631, 0.6046], ["O", 0.5752, 0.2586, 0.7364], ["O", 0.3212, 0.6796, 0.6701], ["O", 0.3271, 0.656, 0.5901], ["O", 0.1897, 0.0584, 0.6339], ["O", 0.5031, 0.8871, 0.9188], ["Sr", 0.9824, 0.6744, 0.6145], ["O", 0.3627, 0.1668, 0.5876], ["Sr", 0.9852, 0.6381, 0.9333], ["Sr", 0.7715, 0.9288, 0.8294], ["Sr", 0.2734, 0.2926, 0.6117], ["O", 0.9513, 0.9096, 0.8555], ["O", 0.4766, 0.4765, 0.5855], ["Sr", 0.457, 0.9329, 0.6687], ["O", 0.7968, 0.138, 0.8117], ["Sr", 0.4308, 0.0099, 0.7327], ["O", 0.0068, 0.8195, 0.904], ["O", 0.5058, 0.2007, 0.909], ["O", 0.7773, 0.5332, 0.7334], ["O", 0.9599, 0.1364, 0.6297], ["O", 0.5708, 0.9161, 0.7095], ["Sr", 0.6396, 0.2883, 0.9468], ["O", 0.0955, 0.1706, 0.918], ["O", 0.5443, 0.4874, 0.9631], ["O", 0.1345, 0.8398, 0.9624], ["O", 0.6946, 0.2504, 0.8626], ["Hf", 0.279, 0.858, 0.7821], ["Sr", 0.5521, 0.0816, 0.8249], ["Sr", 0.3381, 0.3044, 0.9296], ["O", 0.4185, 0.9698, 0.8704], ["Hf", 0.9827, 0.3223, 0.6105], ["O", 0.7533, 0.1471, 0.9182], ["Sr", 0.5946, 0.3901, 0.8721], ["Hf", 0.7026, 0.3942, 0.7661], ["Sr", 0.6292, 0.5439, 0.8145], ["Sr", 0.6676, 0.6418, 0.6713], ["Hf", 0.8466, 0.7261, 0.8759]]}, "structure_after_r2scan": {"lattice_angstrom": [[9.567, 5.524, 0.0], [-9.567, 5.524, 0.0], [0.0, 0.0, 50.915]], "sites_fractional": [["Ga", 0.0019, 0.5003, 0.553], ["Ga", 0.1672, 0.8365, 0.5525], ["Ga", 0.0007, 0.0016, 0.5456], ["Ga", 0.1618, 0.3332, 0.5499], ["Ga", 0.3328, 0.6671, 0.555], ["Ga", 0.3374, 0.1633, 0.5519], ["Ga", 0.494, 0.4977, 0.5497], ["Ga", 0.6683, 0.8332, 0.5517], ["Ga", 0.4965, 0.9968, 0.5543], ["Ga", 0.6665, 0.3336, 0.5435], ["Ga", 0.8287, 0.6658, 0.551], ["Ga", 0.8339, 0.1737, 0.5528], ["N", 0.1667, 0.6686, 0.54], ["N", 0.3344, 0.9983, 0.5384], ["N", 0.1709, 0.1667, 0.5384], ["N", 0.3293, 0.5006, 0.5385], ["N", 0.501, 0.8336, 0.54], ["N", 0.4984, 0.3328, 0.5375], ["N", 0.6629, 0.665, 0.5378], ["N", 0.8342, 0.0055, 0.5391], ["N", 0.6631, 0.1635, 0.5388], ["N", 0.8353, 0.5016, 0.5383], ["N", 0.997, 0.8321, 0.5384], ["N", 0.996, 0.3346, 0.5377], ["Ga", 0.1676, 0.667, 0.5015], ["Ga", 0.3339, 0.9993, 0.5007], ["Ga", 0.1688, 0.1681, 0.4998], ["Ga", 0.3325, 0.5015, 0.5005], ["Ga", 0.4989, 0.8328, 0.5015], ["Ga", 0.4979, 0.3333, 0.4992], ["Ga", 0.6661, 0.6668, 0.5001], ["Ga", 0.8318, 0.0008, 0.5001], ["Ga", 0.6655, 0.1632, 0.5], ["Ga", 0.8364, 0.5022, 0.4997], ["Ga", 0.0004, 0.832, 0.4998], ["Ga", 0.999, 0.3338, 0.5002], ["N", 0.0, 0.5, 0.4875], ["N", 0.1667, 0.8333, 0.4875], ["N", 0.0, 0.0, 0.4875], ["N", 0.1667, 0.3333, 0.4875], ["N", 0.3333, 0.6667, 0.4875], ["N", 0.3333, 0.1667, 0.4875], ["N", 0.5, 0.5, 0.4875], ["N", 0.6667, 0.8333, 0.4875], ["N", 0.5, 0.0, 0.4875], ["N", 0.6667, 0.3333, 0.4875], ["N", 0.8333, 0.6667, 0.4875], ["N", 0.8333, 0.1667, 0.4875], ["Ga", 0.0, 0.5, 0.449], ["Ga", 0.1667, 0.8333, 0.449], ["Ga", 0.0, 0.0, 0.449], ["Ga", 0.1667, 0.3333, 0.449], ["Ga", 0.3333, 0.6667, 0.449], ["Ga", 0.3333, 0.1667, 0.449], ["Ga", 0.5, 0.5, 0.449], ["Ga", 0.6667, 0.8333, 0.449], ["Ga", 0.5, 0.0, 0.449], ["Ga", 0.6667, 0.3333, 0.449], ["Ga", 0.8333, 0.6667, 0.449], ["Ga", 0.8333, 0.1667, 0.449], ["N", 0.1667, 0.6667, 0.4365], ["N", 0.3333, 1.0, 0.4365], ["N", 0.1667, 0.1667, 0.4365], ["N", 0.3333, 0.5, 0.4365], ["N", 0.5, 0.8333, 0.4365], ["N", 0.5, 0.3333, 0.4365], ["N", 0.6667, 0.6667, 0.4365], ["N", 0.8333, 1.0, 0.4365], ["N", 0.6667, 0.1667, 0.4365], ["N", 0.8333, 0.5, 0.4365], ["N", 0.0, 0.8333, 0.4365], ["N", 1.0, 0.3333, 0.4365], ["Ga", 0.1667, 0.6667, 0.398], ["Ga", 0.3333, 1.0, 0.398], ["Ga", 0.1667, 0.1667, 0.398], ["Ga", 0.3333, 0.5, 0.398], ["Ga", 0.5, 0.8333, 0.398], ["Ga", 0.5, 0.3333, 0.398], ["Ga", 0.6667, 0.6667, 0.398], ["Ga", 0.8333, 1.0, 0.398], ["Ga", 0.6667, 0.1667, 0.398], ["Ga", 0.8333, 0.5, 0.398], ["Ga", 0.0, 0.8333, 0.398], ["Ga", 1.0, 0.3333, 0.398], ["N", 0.0, 0.5, 0.3855], ["N", 0.1667, 0.8333, 0.3855], ["N", 0.0, 0.0, 0.3855], ["N", 0.1667, 0.3333, 0.3855], ["N", 0.3333, 0.6667, 0.3855], ["N", 0.3333, 0.1667, 0.3855], ["N", 0.5, 0.5, 0.3855], ["N", 0.6667, 0.8333, 0.3855], ["N", 0.5, 0.0, 0.3855], ["N", 0.6667, 0.3333, 0.3855], ["N", 0.8333, 0.6667, 0.3855], ["N", 0.8333, 0.1667, 0.3855], ["Ga", 0.0, 0.5, 0.347], ["Ga", 0.1667, 0.8333, 0.347], ["Ga", 0.0, 0.0, 0.347], ["Ga", 0.1667, 0.3333, 0.347], ["Ga", 0.3333, 0.6667, 0.347], ["Ga", 0.3333, 0.1667, 0.347], ["Ga", 0.5, 0.5, 0.347], ["Ga", 0.6667, 0.8333, 0.347], ["Ga", 0.5, 0.0, 0.347], ["Ga", 0.6667, 0.3333, 0.347], ["Ga", 0.8333, 0.6667, 0.347], ["Ga", 0.8333, 0.1667, 0.347], ["N", 0.1667, 0.6667, 0.3345], ["N", 0.3333, 1.0, 0.3345], ["N", 0.1667, 0.1667, 0.3345], ["N", 0.3333, 0.5, 0.3345], ["N", 0.5, 0.8333, 0.3345], ["N", 0.5, 0.3333, 0.3345], ["N", 0.6667, 0.6667, 0.3345], ["N", 0.8333, 1.0, 0.3345], ["N", 0.6667, 0.1667, 0.3345], ["N", 0.8333, 0.5, 0.3345], ["N", 0.0, 0.8333, 0.3345], ["N", 1.0, 0.3333, 0.3345], ["H", 0.3333, 1.0, 0.3144], ["H", 0.1667, 0.1667, 0.3144], ["H", 0.3333, 0.5, 0.3144], ["H", 0.5, 0.8333, 0.3144], ["H", 0.6667, 0.6667, 0.3144], ["H", 0.6667, 0.1667, 0.3144], ["H", 0.8333, 0.5, 0.3144], ["H", 0.0, 0.8333, 0.3144], ["H", 1.0, 0.3333, 0.3144], ["Ga", 0.9869, 0.49, 0.9975], ["Ga", 0.1666, 0.8294, 0.9966], ["Ga", 0.0012, 0.0027, 0.008], ["Ga", 0.1804, 0.3513, 0.9966], ["Ga", 0.3315, 0.6733, 0.0019], ["Ga", 0.337, 0.1603, 0.9966], ["Ga", 0.509, 0.4988, 0.9981], ["Ga", 0.6596, 0.8239, 0.0013], ["Ga", 0.5034, 0.9997, 0.9986], ["Ga", 0.6707, 0.3367, 0.0089], ["Ga", 0.8338, 0.6738, 0.9987], ["Ga", 0.8378, 0.1596, 0.9984], ["N", 0.1534, 0.6587, 0.0123], ["N", 0.3345, 0.9956, 0.0114], ["N", 0.1725, 0.1739, 0.0099], ["N", 0.3448, 0.5079, 0.012], ["N", 0.5022, 0.838, 0.0139], ["N", 0.4971, 0.3278, 0.013], ["N", 0.6673, 0.6634, 0.0135], ["N", 0.829, 0.9928, 0.0141], ["N", 0.6742, 0.1686, 0.0124], ["N", 0.8341, 0.5081, 0.0134], ["N", 0.0031, 0.8354, 0.0129], ["N", 0.0037, 0.3306, 0.0108], ["Ga", 0.1639, 0.6658, 0.0502], ["Ga", 0.3331, 0.9986, 0.0497], ["Ga", 0.1705, 0.1711, 0.0505], ["Ga", 0.3355, 0.5016, 0.0503], ["Ga", 0.5001, 0.8341, 0.0513], ["Ga", 0.497, 0.333, 0.0514], ["Ga", 0.6667, 0.6658, 0.0509], ["Ga", 0.8306, 0.9988, 0.052], ["Ga", 0.6672, 0.1638, 0.0513], ["Ga", 0.8368, 0.5042, 0.0517], ["Ga", 0.0007, 0.8311, 0.0512], ["Ga", 0.0012, 0.3336, 0.0496], ["N", 0.0, 0.5, 0.0636], ["N", 0.1667, 0.8333, 0.0636], ["N", 0.0, 0.0, 0.0636], ["N", 0.1667, 0.3333, 0.0636], ["N", 0.3333, 0.6667, 0.0636], ["N", 0.3333, 0.1667, 0.0636], ["N", 0.5, 0.5, 0.0636], ["N", 0.6667, 0.8333, 0.0636], ["N", 0.5, 0.0, 0.0636], ["N", 0.6667, 0.3333, 0.0636], ["N", 0.8333, 0.6667, 0.0636], ["N", 0.8333, 0.1667, 0.0636], ["Ga", 0.0, 0.5, 0.102], ["Ga", 0.1667, 0.8333, 0.102], ["Ga", 0.0, 0.0, 0.102], ["Ga", 0.1667, 0.3333, 0.102], ["Ga", 0.3333, 0.6667, 0.102], ["Ga", 0.3333, 0.1667, 0.102], ["Ga", 0.5, 0.5, 0.102], ["Ga", 0.6667, 0.8333, 0.102], ["Ga", 0.5, 0.0, 0.102], ["Ga", 0.6667, 0.3333, 0.102], ["Ga", 0.8333, 0.6667, 0.102], ["Ga", 0.8333, 0.1667, 0.102], ["N", 0.1667, 0.6667, 0.1146], ["N", 0.3333, 1.0, 0.1146], ["N", 0.1667, 0.1667, 0.1146], ["N", 0.3333, 0.5, 0.1146], ["N", 0.5, 0.8333, 0.1146], ["N", 0.5, 0.3333, 0.1146], ["N", 0.6667, 0.6667, 0.1146], ["N", 0.8333, 1.0, 0.1146], ["N", 0.6667, 0.1667, 0.1146], ["N", 0.8333, 0.5, 0.1146], ["N", 0.0, 0.8333, 0.1146], ["N", 1.0, 0.3333, 0.1146], ["Ga", 0.1667, 0.6667, 0.153], ["Ga", 0.3333, 1.0, 0.153], ["Ga", 0.1667, 0.1667, 0.153], ["Ga", 0.3333, 0.5, 0.153], ["Ga", 0.5, 0.8333, 0.153], ["Ga", 0.5, 0.3333, 0.153], ["Ga", 0.6667, 0.6667, 0.153], ["Ga", 0.8333, 1.0, 0.153], ["Ga", 0.6667, 0.1667, 0.153], ["Ga", 0.8333, 0.5, 0.153], ["Ga", 0.0, 0.8333, 0.153], ["Ga", 1.0, 0.3333, 0.153], ["N", 0.0, 0.5, 0.1656], ["N", 0.1667, 0.8333, 0.1656], ["N", 0.0, 0.0, 0.1656], ["N", 0.1667, 0.3333, 0.1656], ["N", 0.3333, 0.6667, 0.1656], ["N", 0.3333, 0.1667, 0.1656], ["N", 0.5, 0.5, 0.1656], ["N", 0.6667, 0.8333, 0.1656], ["N", 0.5, 0.0, 0.1656], ["N", 0.6667, 0.3333, 0.1656], ["N", 0.8333, 0.6667, 0.1656], ["N", 0.8333, 0.1667, 0.1656], ["Ga", 0.0, 0.5, 0.204], ["Ga", 0.1667, 0.8333, 0.204], ["Ga", 0.0, 0.0, 0.204], ["Ga", 0.1667, 0.3333, 0.204], ["Ga", 0.3333, 0.6667, 0.204], ["Ga", 0.3333, 0.1667, 0.204], ["Ga", 0.5, 0.5, 0.204], ["Ga", 0.6667, 0.8333, 0.204], ["Ga", 0.5, 0.0, 0.204], ["Ga", 0.6667, 0.3333, 0.204], ["Ga", 0.8333, 0.6667, 0.204], ["Ga", 0.8333, 0.1667, 0.204], ["N", 0.1667, 0.6667, 0.2166], ["N", 0.3333, 1.0, 0.2166], ["N", 0.1667, 0.1667, 0.2166], ["N", 0.3333, 0.5, 0.2166], ["N", 0.5, 0.8333, 0.2166], ["N", 0.5, 0.3333, 0.2166], ["N", 0.6667, 0.6667, 0.2166], ["N", 0.8333, 1.0, 0.2166], ["N", 0.6667, 0.1667, 0.2166], ["N", 0.8333, 0.5, 0.2166], ["N", 0.0, 0.8333, 0.2166], ["N", 1.0, 0.3333, 0.2166], ["H", 0.3333, 1.0, 0.2366], ["H", 0.1667, 0.1667, 0.2366], ["H", 0.3333, 0.5, 0.2366], ["H", 0.5, 0.8333, 0.2366], ["H", 0.6667, 0.6667, 0.2366], ["H", 0.6667, 0.1667, 0.2366], ["H", 0.8333, 0.5, 0.2366], ["H", 0.0, 0.8333, 0.2366], ["H", 1.0, 0.3333, 0.2366], ["O", 0.8875, 0.3583, 0.6391], ["O", 0.1884, 0.4533, 0.6321], ["O", 0.4009, 0.2806, 0.8421], ["O", 0.1243, 0.3009, 0.5841], ["O", 0.4677, 0.5728, 0.9208], ["O", 0.6007, 0.2446, 0.7958], ["Sr", 0.057, 0.3519, 0.6756], ["Sr", 0.8452, 0.3602, 0.821], ["O", 0.989, 0.4859, 0.5887], ["Sr", 0.7074, 0.9897, 0.6172], ["O", 0.3192, 0.3023, 0.7188], ["O", 0.8356, 0.7054, 0.9633], ["Hf", 0.6627, 0.9603, 0.9422], ["O", 0.5742, 0.6232, 0.7178], ["O", 0.317, 0.7252, 0.969], ["O", 0.8535, 0.3359, 0.7648], ["O", 0.4884, 0.9348, 0.7811], ["Hf", 0.6661, 0.6548, 0.9387], ["O", 0.044, 0.5259, 0.7011], ["Sr", 0.3692, 0.2034, 0.795], ["Sr", 0.7497, 0.0898, 0.7689], ["O", 0.7734, 0.7785, 0.7973], ["O", 0.2777, 0.815, 0.6321], ["Hf", 0.3311, 0.6217, 0.9395], ["Sr", 0.3902, 0.6803, 0.716], ["Sr", 0.9027, 0.0509, 0.8882], ["O", 0.3601, 0.1629, 0.9614], ["Sr", 0.1342, 0.0692, 0.7273], ["O", 0.5352, 0.6997, 0.6314], ["O", 0.1221, 0.6824, 0.7916], ["Hf", 0.0078, 0.0041, 0.6512], ["O", 0.2244, 0.4146, 0.9616], ["O", 0.1641, 0.5634, 0.9202], ["Sr", 0.9776, 0.7454, 0.8152], ["O", 0.2804, 0.9654, 0.8154], ["O", 0.5825, 0.4081, 0.6882], ["O", 0.4929, 0.0019, 0.5901], ["O", 0.9626, 0.8018, 0.6557], ["O", 0.4843, 0.1242, 0.6387], ["Sr", 0.6762, 0.3232, 0.6184], ["Sr", 0.0393, 0.5631, 0.7491], ["Hf", 0.7839, 0.0032, 0.701], ["O", 0.1614, 0.8664, 0.5873], ["Sr", 0.0067, 0.9518, 0.9428], ["O", 0.7461, 0.582, 0.912], ["Sr", 0.3399, 0.9551, 0.9324], ["O", 0.8858, 0.6017, 0.8569], ["Hf", 0.6033, 0.1058, 0.8856], ["O", 0.5451, 0.4554, 0.7671], ["O", 0.6228, 0.7881, 0.9661], ["O", 0.9051, 0.4334, 0.9648], ["O", 0.2511, 0.0092, 0.7616], ["O", 0.8724, 0.9732, 0.7324], ["Hf", 0.3299, 0.0021, 0.6117], ["Sr", 0.9974, 0.3102, 0.9367], ["O", 0.6777, 0.5354, 0.6316], ["O", 0.8386, 0.195, 0.6973], ["Sr", 0.7574, 0.7283, 0.7517], ["Sr", 0.7855, 0.3831, 0.7022], ["O", 0.2731, 0.7729, 0.7429], ["Hf", 0.5176, 0.4201, 0.7251], ["O", 0.6691, 0.6797, 0.8621], ["Sr", 0.513, 0.7482, 0.8819], ["O", 0.3165, 0.9883, 0.6936], ["O", 0.7556, 0.8595, 0.921], ["O", 0.7033, 0.8305, 0.5867], ["O", 0.0879, 0.1155, 0.6821], ["Hf", 0.3326, 0.6581, 0.63], ["O", 0.5503, 0.0348, 0.9635], ["Sr", 0.1378, 0.75, 0.6812], ["O", 0.8427, 0.0993, 0.9649], ["Sr", 0.3581, 0.1967, 0.6739], ["O", 0.7987, 0.5272, 0.7983], ["O", 0.8095, 0.6466, 0.5861], ["O", 0.6705, 0.9792, 0.8684], ["Sr", 0.2475, 0.0376, 0.8582], ["O", 0.7913, 0.9276, 0.6654], ["O", 0.818, 0.1901, 0.5883], ["Hf", 0.6365, 0.6366, 0.6048], ["O", 0.5851, 0.277, 0.7352], ["O", 0.3384, 0.6921, 0.6702], ["O", 0.3359, 0.6625, 0.5902], ["O", 0.2008, 0.0643, 0.6336], ["O", 0.4718, 0.8279, 0.9242], ["Sr", 0.9937, 0.6794, 0.6158], ["O", 0.3657, 0.1703, 0.5871], ["Sr", 0.9906, 0.639, 0.9339], ["Sr", 0.7848, 0.9241, 0.8302], ["Sr", 0.2836, 0.2991, 0.6124], ["O", 0.9626, 0.9112, 0.8569], ["O", 0.4871, 0.482, 0.5856], ["Sr", 0.4738, 0.9484, 0.6684], ["O", 0.7961, 0.1243, 0.8128], ["Sr", 0.4476, 0.0267, 0.7329], ["O", 0.0198, 0.8296, 0.906], ["O", 0.5198, 0.2145, 0.9083], ["O", 0.8117, 0.5516, 0.7384], ["O", 0.9746, 0.1423, 0.6289], ["O", 0.5847, 0.9279, 0.7094], ["Sr", 0.633, 0.2886, 0.9479], ["O", 0.0899, 0.1695, 0.9187], ["O", 0.5545, 0.4827, 0.9638], ["O", 0.1399, 0.8455, 0.9621], ["O", 0.6809, 0.2485, 0.8589], ["Hf", 0.2804, 0.8604, 0.7798], ["Sr", 0.5416, 0.0486, 0.8238], ["Sr", 0.3331, 0.3108, 0.9309], ["O", 0.4094, 0.9695, 0.8767], ["Hf", 0.9942, 0.3277, 0.6106], ["O", 0.7399, 0.13, 0.9171], ["Sr", 0.594, 0.4005, 0.8721], ["Hf", 0.7072, 0.3927, 0.7678], ["Sr", 0.6103, 0.5535, 0.8123], ["Sr", 0.6835, 0.6544, 0.6716], ["Hf", 0.8617, 0.7288, 0.8783]]}, "definitions": "The barrier for holes is the channel's valence edge less the insulator's, and that for electrons is the insulator's conduction edge less the channel's. By our own rule, the glass's valence edge passes over one filled level for every 20 anions, which in oxides usually puts it 0.2 to 0.7 eV under the highest, and with nitrogen can put it further. Its conduction edge passes over up to as many empty levels that are spread over fewer than ten atoms.", "run_times": ["r²SCAN and HSE06 on the channel's crystal (4 atoms): 11 s on 16 vCPUs (Intel Xeon).", "melt, quench and vibrations of the glass with PET-MAD, 6 runs (99 atoms): 1,727 to 2,499 s each on 4 vCPUs (AMD EPYC).", "r²SCAN relaxation of the glass in the DFT code, 6 runs (99 atoms): 224 to 1,028 s each on 16 vCPUs (AMD EPYC, Intel Xeon).", "levels of the glass in the DFT code, once with HSE06 and twice with dielectric-dependent PBE0, 6 runs (99 atoms): 492 to 1,170 s each on 16 vCPUs (AMD EPYC, Intel Xeon).", "melt and quench of the insulator on the channel with PET-MAD, 10 runs (283 atoms): 1,116 to 3,912 s each on 16 vCPUs (AMD EPYC).", "r²SCAN relaxation of the stack in the DFT code, 10 runs (373 atoms): 439 to 1,441 s each on 16 vCPUs (Intel Xeon)."]}